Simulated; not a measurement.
{"series": "Guests put into the same voids of amorphous ZrB₂, in which only the guest changes", "guest": "Nb", "host": "amorphous ZrB₂", "what": "One extra Nb atom, put in turn into each cell's roomiest void and the roomiest that lies 4.5 Å or more from that, and the lowest way that was found out of the place in which it comes to rest. That can be the site of a host atom, which it has pushed away. These are single hops, often uphill or with neighbours moving too, and not a path across the film.", "method": "Plane-wave PAW DFT in our DFT code, in neutral cells at the host's own lattice, with a Gaussian smearing of 0.1 eV and no vibrational terms. r²SCAN relaxed the atoms to about 0.025 eV/Å, and ran climbing-image elastic bands to 0.06, at the one k-point (¼, ¼, ¼) and without the program's default test that a top has only one unstable direction. Its energies are single points with a search for lower electronic states, on a shifted 2×2×2 mesh, with a smooth cutoff centred on 510 eV, and are extrapolated to no smearing. PBEsol and RPBE have the same structures, scaled to the host's volume in that functional, with no relaxation or search of their own, so a very low barrier can come out negative. They start from r²SCAN's state, or for a foreign guest from V to Ni afresh, with a moment on it.", "search": "The learned potential PET-MAD-S 1.6 let the guest fall, up to six times, to any lower state that it found within 2 Å or behind a barrier under 0.3 eV. It then pulled it in up to 16 directions until it rested in a well 2 Å or more away, and relaxed up to six of those paths. r²SCAN ran up to four of the lowest. From r²SCAN's start, another learned potential then made bands to up to 32 points around the guest, and r²SCAN ran up to three of the lowest. Where r²SCAN met a lower start, both searches proposed again from there, for up to six rounds in all. r²SCAN's lowest band from the last start that moves the guest 1.8 Å or more is given, with any that ends in a well preferred. In 1 of the voids a like guest's result pointed to a much lower path or site, so its path, or its whole structure with this guest in its place, was tried too, with more rounds from any lower start. ", "definitions": "The solution energy is the cell's with the guest, less the host's and that of an atom of the guest's element. Where the host relaxed to a lower state once the guest was taken out, that state is the reference (host_settled_by_eV). The barrier is the path's top over its start, and the top over the element is the sum of those two. Any settling of the glass along the path counts in its top and end. An element's reference is its crystal, relaxed in each functional: body-centred cubic Nb. A rate is (kT/h) exp(−barrier/kT), with that prefactor assumed, for a guest that is already at the start. It ignores the hop back, and so is no rate of diffusion. Neighbours lie within 0.45 Å of the sum of the two covalent radii. Charges and volumes are Bader's, and are null where the program warned of unstable basins at or beside the guest, and for Be, whose charges proved erratic. Moments are Hirshfeld's, and in a host that is otherwise no magnet a small one on the cell alone may be an artefact. atoms_near lists those within 3.6 Å of the guest, by their x, y and z from it in Å. band is at the one k-point, and gives each image's distance of the guest from its start in Å, and its energy in eV. Of the other bands, an unfinished one was usually stopped as too high, so its top is no saddle, and one to no well ends under 0.05 eV below its top. band's_warnings are the program's own codes. estimated_change_at_a_relaxed_volume_eV comes from the pressures and the bulk modulus, and isn't included in any value.", "lab_check": "This missed its check. It rests on three loose measurements of Cu's activation energy, with a mark of 25% on average. The last probably includes the energy of solution, and our mean top over the element is 58% under it. We found no value that we could use for amorphous Ta–N, Ta–Si–N, Ti–Si–N, W–N or a carbide. In 32 scored cases in metallic glasses the same barrier was on average 53% off, and too low in all. So these single hops' barriers and rates shouldn't be taken for those of long-range diffusion. No solution energy was checked.", "known_errors": "Sites differ, so in nitrides and carbides a case's mean solution energy has a standard error of about 0.24 eV (34% of its typical size), and its mean barrier one of 0.23 eV (18%). In other hosts those are 0.16 eV (26%) and 0.18 eV (16%). A missed path leaves a barrier too high, and a missed site leaves a solution energy too high and usually its barrier too low. A settling of the glass that no run exposed counts as binding, and leaves a solution energy too low. The later rounds of the search lowered the first round's top by over 0.1 eV in 161 of 791 voids. In 5% of hops the motion across the top is chiefly the host's, so the barrier of the guest's own step may differ. In 15 cases, a search twice as hard from another seed moved 90 solution energies by a mean of 0.24 eV (31% of their mean size): 22 down and 14 up by over 0.1 eV, and at worst by 2.0. It moved 88 barriers by a mean of 0.29 eV (22% of their mean size): 22 down and 24 up by over 0.1 eV, and at worst by 2.5. It moved those 15 cases' mean barriers by a mean of 0.16 eV (12% of their mean size). Going from the one k-point to the mesh moved 1309 barriers of voids and vacancies by a mean of 0.05 eV (5% of their mean size), and a 3×3×3 mesh then moved 16 voids' barriers by a mean of 0.02 eV (1% of their mean size). VASP's r²SCAN, on the same structures, differed from 23 barriers by a mean of 0.005 eV (0.5% of their mean size). The test of a top's order left 13 voids' barriers unchanged, 12 of them in metallic glasses. Three more, in trial cells of nitrides, gave no comparison, as the repeat found a lower start. No larger cell was tried.", "the_host": {"cells": "3 periodic cells with no surface, chosen from four or five for a low energy and no strong Bragg peak, though so small a cell can be partly ordered or demixed. Learned potentials quenched them from the melt (NEP89, under 1 GPa, at about 9 and 40 K/ps). The learned PET-MAD-S 1.6 annealed each briefly and kept whichever of 600 or more local disturbances, swaps of unlike atoms among them, lowered it, and r²SCAN relaxed it to about zero stress. Such a glass can still settle further, and a deposited film can be more porous, less pure or crystalline.", "atoms_in_a_cell": {"B": 80, "Zr": 40}, "in_r²SCAN_without_spin": {"density_g_cm3": 5.58, "one_cell's_rough_bulk_modulus_GPa": 190, "states_at_the_Fermi_level_per_eV_and_atom": 0.25, "mean_Bader_charges_e": {"B": -0.79, "Zr": 1.57}}}, "over_the_voids": {"solution_energy_eV": {"count": 6, "r²SCAN's_range": [1.56], "methods'_agreement_beyond_0.05_eV": {"on_each_member's_sign": {"agree": 6, "disagree": 0}, "on_each_pair's_order": {"agree": 13, "disagree": 1, "too_close_to_tell": 1}}}, "barrier_eV": {"count": 6, "r²SCAN's_range": [0.85], "r²SCAN's_standard_error": 0.67, "methods'_agreement_beyond_0.05_eV": {"on_each_member's_sign": {"agree": 6, "disagree": 0}, "on_each_pair's_order": {"agree": 14, "disagree": 1}}}, "top_over_the_element_eV": {"count": 6, "r²SCAN's_standard_error": 0.65, "methods'_agreement_beyond_0.05_eV": {"on_each_member's_sign": {"agree": 6, "disagree": 0}, "on_each_pair's_order": {"agree": 15, "disagree": 0}}}}, "voids": [{"cell": 1, "took_the_site_of_a_host_atom": "B", "solution_energy_eV": {"r²SCAN": -0.29, "PBEsol": -0.39, "RPBE": -0.29}, "barrier_eV": {"PBEsol": 5.52, "RPBE": 5.18}, "top_over_the_element_eV": {"PBEsol": 5.13, "RPBE": 4.89}, "end_over_start_eV": {"PBEsol": 4.13, "RPBE": 3.6}, "log10_of_the_hop's_rate_per_s": {"100 °C": {"r²SCAN": -59.7, "PBEsol": -61.7, "RPBE": -57.1, "spread": 4.6}, "400 °C": {"r²SCAN": -27.1, "PBEsol": -28.2, "RPBE": -25.6, "spread": 2.6}}, "in_r²SCAN": {"start's_distance_from_the_void_Å": 1.2, "at_the_start": {"neighbours": {"B": {"count": 6, "shortest_Å": 2.33, "mean_Å": 2.51}, "Zr": {"count": 8, "shortest_Å": 2.84, "mean_Å": 3.08}}, "charge_e": 0.68, "volume_Å³": 16.4, "moment_μB": 0.0}, "host_atoms_displaced_over_1_Å_at_the_start": {"B": 2}, "rise_in_the_cell's_pressure_on_insertion_GPa": 2.33, "estimated_change_at_a_relaxed_volume_eV": {"solution_energy": -0.13, "barrier": -0.3}, "at_the_top": {"neighbours": {"B": {"count": 5, "shortest_Å": 2.16, "mean_Å": 2.37}, "Zr": {"count": 7, "shortest_Å": 2.54, "mean_Å": 3.09}}, "charge_e": 0.47, "volume_Å³": 17.5, "moment_μB": 0.0, "atoms_near": "B -0.93 -1.93 0.32; B -0.02 0.00 2.29; B -1.42 -0.90 1.61; B 1.66 -0.34 1.75; Zr 1.57 -1.95 -0.43; Zr 1.08 2.38 0.21; B 2.60 0.25 0.36; Zr -1.84 1.75 1.60; B 1.07 -1.02 -2.72; Zr -3.06 -0.46 -0.29; B 0.18 -2.35 -2.26; Zr 2.38 1.14 -2.17; Zr 0.61 -2.50 2.25; Zr -1.79 2.52 -1.65"}, "moving_most_across_the_top": "the guest", "at_the_end": {"neighbours": {"B": {"count": 6, "shortest_Å": 2.27, "mean_Å": 2.4}, "Zr": {"count": 8, "shortest_Å": 2.74, "mean_Å": 3.13}}, "charge_e": 0.65, "volume_Å³": 16.0, "moment_μB": 0.0}, "jump_Å": 3.67, "neighbours_left_behind": 10, "other_atoms_that_moved_over_1_Å": ["B 2.5", "B 2.3", "B 1.5"], "band": [[0.0, 0.0], [0.0, 0.6], [0.1, 0.85], [0.1, 1.33], [0.1, 2.0], [0.8, 3.78], [1.6, 5.53], [2.3, 5.41], [2.5, 5.05], [3.1, 4.89], [3.7, 3.79]], "other_bands'_tops_eV": ["5.53", "8.79 (unfinished)", "8.84 (unfinished)"], "moved_with_spin": false, "rise_in_the_cell's_pressure_from_start_to_top_GPa": 1.98}}, {"cell": 1, "took_the_site_of_a_host_atom": "B", "solution_energy_eV": {"r²SCAN": 0.14, "PBEsol": 0.17}, "barrier_eV": {"r²SCAN": 2.81, "PBEsol": 3.26, "RPBE": 2.79}, "top_over_the_element_eV": {"r²SCAN": 2.94, "PBEsol": 3.42, "RPBE": 2.88}, "end_over_start_eV": {"r²SCAN": 2.66, "PBEsol": 3.09, "RPBE": 2.68}, "log10_of_the_hop's_rate_per_s": {"100 °C": {"r²SCAN": -25.0, "PBEsol": -31.1, "RPBE": -24.8, "spread": 6.3}, "400 °C": {"r²SCAN": -7.9, "PBEsol": -11.2, "RPBE": -7.7, "spread": 3.5}}, "in_r²SCAN": {"start's_distance_from_the_void_Å": 1.4, "at_the_start": {"neighbours": {"B": {"count": 7, "shortest_Å": 2.27, "mean_Å": 2.45}, "Zr": {"count": 8, "shortest_Å": 2.81, "mean_Å": 3.18}}, "charge_e": 0.86, "volume_Å³": 15.7, "moment_μB": 0.0}, "host_atoms_displaced_over_1_Å_at_the_start": {"B": 3}, "rise_in_the_cell's_pressure_on_insertion_GPa": 2.91, "estimated_change_at_a_relaxed_volume_eV": {"solution_energy": -0.2, "barrier": -0.45}, "at_the_top": {"neighbours": {"B": {"count": 5, "shortest_Å": 2.17, "mean_Å": 2.3}, "Zr": {"count": 7, "shortest_Å": 2.84, "mean_Å": 3.13}}, "charge_e": 0.55, "volume_Å³": 17.5, "moment_μB": 0.0, "atoms_near": "B 2.09 -0.31 0.48; B 1.29 -1.81 0.06; B -1.84 -0.29 -1.27; B -2.34 -0.38 0.29; B 1.18 -1.36 1.69; Zr -1.87 2.13 0.06; Zr 2.21 1.74 -0.66; Zr -0.03 0.40 -2.99; Zr -1.53 0.48 2.60; Zr -1.00 -2.72 1.37; B 0.58 -0.84 3.10; B 0.58 3.23 0.86; Zr 1.90 1.37 2.47; Zr 2.73 -1.19 -1.82; B -2.86 -1.44 1.41"}, "moving_most_across_the_top": "the guest", "at_the_end": {"neighbours": {"B": {"count": 6, "shortest_Å": 2.07, "mean_Å": 2.46}, "Zr": {"count": 7, "shortest_Å": 2.67, "mean_Å": 3.14}}, "charge_e": 0.57, "volume_Å³": 16.5, "moment_μB": 0.0}, "jump_Å": 2.33, "neighbours_left_behind": 7, "other_atoms_that_moved_over_1_Å": ["B 1.8", "Zr 1.4", "B 1.2", "B 1.2", "B 1.2", "B 1.1"], "band": [[0.0, 0.0], [0.0, 0.22], [0.1, 0.22], [0.5, 0.18], [0.5, 0.55], [0.3, 1.1], [0.3, 1.03], [1.1, 1.79], [1.5, 2.38], [1.9, 2.84], [2.3, 2.68]], "other_bands'_tops_eV": ["3.03 (unfinished)", "4.62 (unfinished)", "5.61 (unfinished)", "5.92 (unfinished)"], "moved_with_spin": false, "rise_in_the_cell's_pressure_from_start_to_top_GPa": 2.43}}, {"cell": 2, "solution_energy_eV": {"r²SCAN": 0.44, "PBEsol": 0.2, "RPBE": 0.36}, "barrier_eV": {"r²SCAN": 1.65, "PBEsol": 1.95, "RPBE": 1.69}, "top_over_the_element_eV": {"r²SCAN": 2.09, "PBEsol": 2.15, "RPBE": 2.05}, "end_over_start_eV": {"r²SCAN": 0.73, "PBEsol": 0.98, "RPBE": 0.87}, "log10_of_the_hop's_rate_per_s": {"100 °C": {"r²SCAN": -9.4, "PBEsol": -13.4, "RPBE": -9.9, "spread": 4.0}, "400 °C": {"r²SCAN": 0.8, "PBEsol": -1.4, "RPBE": 0.5, "spread": 2.2}}, "in_r²SCAN": {"start's_distance_from_the_void_Å": 0.7, "at_the_start": {"neighbours": {"B": {"count": 6, "shortest_Å": 2.28, "mean_Å": 2.53}, "Zr": {"count": 8, "shortest_Å": 2.69, "mean_Å": 3.13}}, "charge_e": 0.32, "volume_Å³": 17.7, "moment_μB": 0.0, "atoms_near": "B 2.00 -0.19 1.07; B 1.14 1.03 1.77; B -1.37 1.81 0.75; B -0.46 1.26 2.16; Zr 1.41 1.25 -1.92; B 1.44 -1.40 -1.92; Zr 0.31 -1.27 2.48; B -1.98 -2.00 -0.34; Zr -2.41 -0.25 1.54; Zr 0.42 -3.05 -0.14; Zr -1.99 1.53 -1.83; Zr -0.94 -1.52 -2.56; B 2.43 -1.83 1.35; B -3.26 -0.86 -0.72"}, "host_atoms_displaced_over_1_Å_at_the_start": {"B": 1}, "rise_in_the_cell's_pressure_on_insertion_GPa": 1.9, "estimated_change_at_a_relaxed_volume_eV": {"solution_energy": -0.08, "barrier": -0.1}, "at_the_top": {"neighbours": {"B": {"count": 5, "shortest_Å": 2.35, "mean_Å": 2.52}, "Zr": {"count": 7, "shortest_Å": 2.54, "mean_Å": 3.04}}, "charge_e": 0.46, "volume_Å³": 16.9, "moment_μB": 0.0}, "moving_most_across_the_top": "the guest", "at_the_end": {"neighbours": {"B": {"count": 7, "shortest_Å": 2.3, "mean_Å": 2.49}, "Zr": {"count": 7, "shortest_Å": 2.49, "mean_Å": 3.02}}, "charge_e": 0.57, "volume_Å³": 15.4, "moment_μB": 0.0}, "jump_Å": 2.07, "neighbours_left_behind": 7, "other_atoms_that_moved_over_1_Å": ["B 1.8", "B 1.8", "B 1.2"], "band": [[0.0, 0.0], [0.0, 0.03], [0.1, 0.82], [0.1, 1.25], [0.1, 0.73], [0.2, 0.5], [0.4, 1.23], [1.0], [1.4, 1.53], [1.9, 1.0], [2.1, 0.92]], "other_bands'_tops_eV": ["2.44", "3.10 (unfinished)", "3.17 (unfinished)", "3.70 (unfinished)", "3.91 (unfinished)"], "moved_with_spin": false, "rise_in_the_cell's_pressure_from_start_to_top_GPa": 0.97}}, {"cell": 2, "solution_energy_eV": {"r²SCAN": 1.56, "PBEsol": 1.88, "RPBE": 1.66}, "barrier_eV": {"r²SCAN": 0.85, "RPBE": 0.72}, "top_over_the_element_eV": {"r²SCAN": 2.41, "PBEsol": 2.48, "RPBE": 2.38}, "end_over_start_eV": {"r²SCAN": 0.5, "PBEsol": 0.73, "RPBE": 0.53}, "log10_of_the_hop's_rate_per_s": {"100 °C": {"r²SCAN": 1.4, "PBEsol": 4.8, "RPBE": 3.1, "spread": 3.4}, "400 °C": {"r²SCAN": 6.8, "PBEsol": 8.6, "RPBE": 7.7, "spread": 1.8}}, "in_r²SCAN": {"start's_distance_from_the_void_Å": 5.0, "at_the_start": {"neighbours": {"B": {"count": 9, "shortest_Å": 2.22, "mean_Å": 2.46}, "Zr": {"count": 6, "shortest_Å": 2.61, "mean_Å": 3.06}}, "charge_e": 0.93, "volume_Å³": 13.9, "moment_μB": 0.0, "atoms_near": "B -0.89 1.83 0.90; B 0.43 0.34 -2.19; B 0.03 -1.58 1.74; B 1.77 -1.34 -0.92; B -1.11 -0.36 -2.12; B 1.95 0.21 -1.48; B 1.46 -1.90 0.66; Zr 1.20 2.30 -0.30; B 0.49 -0.17 2.69; Zr -0.63 -2.59 -0.68; B -2.41 1.37 0.45; Zr -1.95 -0.21 2.24; Zr -1.35 2.12 -1.66; Zr 3.16 -0.04 0.69; B 1.70 -1.47 2.40"}, "host_atoms_displaced_over_1_Å_at_the_start": {"B": 4, "Zr": 1}, "rise_in_the_cell's_pressure_on_insertion_GPa": 3.43, "estimated_change_at_a_relaxed_volume_eV": {"solution_energy": -0.27, "barrier": 0.06}, "at_the_top": {"neighbours": {"B": {"count": 7, "shortest_Å": 2.12, "mean_Å": 2.45}, "Zr": {"count": 7, "shortest_Å": 2.64, "mean_Å": 3.14}}, "charge_e": 0.96, "volume_Å³": 14.2, "moment_μB": 0.0}, "moving_most_across_the_top": "the guest", "at_the_end": {"neighbours": {"B": {"count": 6, "shortest_Å": 2.25, "mean_Å": 2.56}, "Zr": {"count": 7, "shortest_Å": 2.58, "mean_Å": 2.99}}, "charge_e": 0.48, "volume_Å³": 16.4, "moment_μB": 0.0}, "jump_Å": 2.45, "neighbours_left_behind": 9, "other_atoms_that_moved_over_1_Å": [], "band": [[0.0, 0.0], [0.0, 0.03], [0.1, 0.07], [0.5, 0.42], [0.7, 0.29], [1.0, 0.54], [1.5, 0.76], [2.0, 0.62], [2.4, 0.48], [2.5, 0.39]], "other_bands'_tops_eV": ["0.76", "0.77", "1.42 (unfinished)", "2.40 (unfinished)"], "moved_with_spin": false, "rise_in_the_cell's_pressure_from_start_to_top_GPa": -0.39}}, {"cell": 3, "barrier_eV": {"PBEsol": 1.81, "RPBE": 1.77}, "end_over_start_eV": {"PBEsol": 1.09, "RPBE": 0.87}, "log10_of_the_hop's_rate_per_s": {"100 °C": {"r²SCAN": -12.9, "PBEsol": -11.5, "RPBE": -11.0, "spread": 1.9}, "400 °C": {"r²SCAN": -1.1, "PBEsol": -0.4, "RPBE": -0.1, "spread": 1.0}}, "in_r²SCAN": {"start's_distance_from_the_void_Å": 1.8, "at_the_start": {"neighbours": {"B": {"count": 7, "shortest_Å": 2.22, "mean_Å": 2.37}, "Zr": {"count": 7, "shortest_Å": 2.8, "mean_Å": 3.37}}, "charge_e": 1.15, "volume_Å³": 14.2, "moment_μB": 0.0}, "host_atoms_displaced_over_1_Å_at_the_start": {"B": 5, "Zr": 3}, "rise_in_the_cell's_pressure_on_insertion_GPa": 3.8, "estimated_change_at_a_relaxed_volume_eV": {"solution_energy": -0.31, "barrier": -0.12}, "at_the_top": {"neighbours": {"B": {"count": 9, "shortest_Å": 2.13, "mean_Å": 2.42}, "Zr": {"count": 5, "shortest_Å": 2.62, "mean_Å": 3.11}}, "charge_e": 1.13, "volume_Å³": 13.0, "moment_μB": 0.0, "atoms_near": "B -0.02 0.16 2.12; B -0.44 1.73 1.28; B -0.25 2.17 -0.50; B -0.67 1.11 -1.95; B 2.24 -0.62 -0.74; B -1.43 -1.95 -0.42; B 1.47 -0.35 1.94; Zr 0.45 -1.18 -2.29; B 2.61 0.83 0.29; B -2.65 -0.78 0.11; Zr -0.05 -2.53 1.58; Zr -2.59 1.81 -0.30; B 2.92 -0.66 1.10; Zr 1.98 1.78 -1.79; B -1.13 1.07 2.97; Zr -2.69 -0.65 -2.22"}, "moving_most_across_the_top": "B, 2.5 Å from the guest", "at_the_end": {"neighbours": {"B": {"count": 8, "shortest_Å": 2.11, "mean_Å": 2.29}, "Zr": {"count": 6, "shortest_Å": 2.87, "mean_Å": 3.22}}, "charge_e": 1.17, "volume_Å³": 13.0, "moment_μB": 0.0}, "jump_Å": 2.04, "neighbours_left_behind": 7, "other_atoms_that_moved_over_1_Å": ["B 1.9", "B 1.2", "B 1.2"], "band": [[0.0, 0.0], [0.3, 0.3], [0.5, 0.68], [0.9, 0.81], [0.9, 0.89], [1.1, 1.01], [1.2, 2.02], [1.4, 1.83], [1.9, 1.67], [2.0, 1.23], [2.0, 0.97]], "other_bands'_tops_eV": ["2.30", "3.53", "3.05 (unfinished)", "3.24 (unfinished)", "3.85 (unfinished)"], "moved_with_spin": false, "rise_in_the_cell's_pressure_from_start_to_top_GPa": 0.68}}, {"cell": 3, "barrier_eV": {"r²SCAN": 1.27, "PBEsol": 1.18, "RPBE": 1.21}, "end_over_start_eV": {"r²SCAN": 0.74, "PBEsol": 0.92, "RPBE": 0.79}, "log10_of_the_hop's_rate_per_s": {"100 °C": {"r²SCAN": -4.2, "PBEsol": -3.0, "RPBE": -3.5, "spread": 1.2}, "400 °C": {"r²SCAN": 3.7, "PBEsol": 4.3, "RPBE": 4.1, "spread": 0.6}}, "in_r²SCAN": {"start's_distance_from_the_void_Å": 0.8, "at_the_start": {"neighbours": {"B": {"count": 9, "shortest_Å": 2.3, "mean_Å": 2.45}, "Zr": {"count": 7, "shortest_Å": 2.81, "mean_Å": 3.08}}, "charge_e": 0.87, "volume_Å³": 14.1, "moment_μB": 0.0}, "host_atoms_displaced_over_1_Å_at_the_start": {"B": 4}, "rise_in_the_cell's_pressure_on_insertion_GPa": 1.98, "estimated_change_at_a_relaxed_volume_eV": {"solution_energy": -0.08, "barrier": -0.01}, "at_the_top": {"neighbours": {"B": {"count": 8, "shortest_Å": 2.2, "mean_Å": 2.41}, "Zr": {"count": 9, "shortest_Å": 2.64, "mean_Å": 3.32}}, "charge_e": 0.83, "volume_Å³": 14.2, "moment_μB": 0.0}, "moving_most_across_the_top": "B, 2.3 Å from the guest", "at_the_end": {"neighbours": {"B": {"count": 6, "shortest_Å": 2.22, "mean_Å": 2.4}, "Zr": {"count": 7, "shortest_Å": 2.67, "mean_Å": 3.05}}, "charge_e": 0.65, "volume_Å³": 15.3, "moment_μB": 0.0}, "jump_Å": 2.92, "neighbours_left_behind": 9, "other_atoms_that_moved_over_1_Å": ["B 1.7", "B 1.7", "B 1.5", "B 1.3"], "band": [[0.0, 0.0], [0.2, 0.61], [0.5, 0.8], [0.9, 1.25], [1.1, 0.37], [1.5, 0.75], [1.5, 1.07], [0.8, 0.06], [1.4, 0.73], [2.4, 0.6], [2.9, 0.39]], "band's_warnings": ["neb_end_point"], "other_bands'_tops_eV": ["3.17 (unfinished)", "3.40 (unfinished)", "4.74 (unfinished)"], "moved_with_spin": false, "rise_in_the_cell's_pressure_from_start_to_top_GPa": 0.06}}], "run_times": ["a search for paths on the learned potential PET-MAD-S 1.6 (121 atoms): 7,385 s on 16 vCPUs (Intel Xeon).", "r²SCAN relaxations and elastic bands in our DFT code, for a guest in a void, 21 runs (121 atoms): 26 to 116 s each on one H100.", "searches for saddles and their ends with a learned potential, and not DFT, 10 runs (121 atoms): 22 to 110 s each on one shared H100.", "a search for paths on the learned potential PET-MAD-S 1.6, 4 runs (121 atoms): 1,345 to 2,459 s each on 4 vCPUs (AMD EPYC, Intel Xeon).", "searches for lower electronic states, and single points in r²SCAN, PBEsol and RPBE, in our DFT code, 8 runs (120 to 121 atoms): 23 to 88 s each on one H100.", "r²SCAN relaxation of an element's crystal in our DFT code (1 atoms): 9 s on 8 vCPUs (AMD EPYC).", "PBEsol relaxation of an element's crystal in our DFT code (1 atoms): 7 s on 8 vCPUs (AMD EPYC).", "RPBE relaxation of an element's crystal in our DFT code (1 atoms): 6 s on 8 vCPUs (AMD EPYC).", "searches for lower electronic states, and single points in r²SCAN, PBEsol and RPBE, in our DFT code (120 atoms): 20 s on one H200."]}